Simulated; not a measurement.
{"formula": "Bi3NbO7", "space_group": "C222_1", "property": "Pockels effect", "method": {"name": "r²SCAN perturbation theory for χ⁽²⁾, the Raman tensors, the Born charges and the vibrations at Γ, in a clamped cell at 0 K and at low optical frequency", "program": "The DFT code, with our own scripts for combining those by Veithen, Gonze and Ghosez's formula", "known_error": "In our tests of χ⁽²⁾, from which the electrons' part follows, on 17 crystals with gaps over 1.5 eV in r²SCAN, a main entry was typically 15% from the one measured with infrared light and at worst 3 times it, in NaNO₂, and small entries were far rougher."}, "notes": ["The electrons' response keeps r²SCAN's own gap, which is about 2.3 eV on its k-mesh, though a mesh can miss the band edges. The electrons' part of r doesn't rest on the vibrations, and is given for its own best directions.", "The tests that give the known error had no compound of Bi.", "The values leave out spin–orbit coupling.", "The remaining notes are on the crystal's structure and ground state.", "With spin–orbit coupling a gap in r²SCAN is usually too narrow, so it needn't be nearer the real one than the gap without."], "caution": "Some of these results are doubtful; see the notes after them.", "structure": {"cell": {"a": 7.881, "b": 10.914, "c": 7.612}, "sites": [["Bi", "4a", 0.049, 0, 0], ["Bi", "8c", 0.2381, 0.2564, 0.7586], ["Nb", "4a", 0.5067, 0, 0], ["O", "4b", 0, 0.1354, 0.25], ["O", "4b", 0, 0.5543, 0.25], ["O", "4b", 0, 0.8622, 0.25], ["O", "8c", 0.1601, 0.3701, 0.0537], ["O", "8c", 0.2039, 0.3849, 0.4616]], "relaxed_in": "r²SCAN", "starting_structure": "a calculated one from the Alexandria database"}, "values": {"largest_r_pm_per_V": null, "largest_n3r_pm_per_V": null, "largest_n3r_over_the_permittivity_along_the_field_pm_per_V": null, "largest_electrons_part_pm_per_V": 0.03, "refractive_indices_for_light_polarised": {"along a": 2.49, "along b": 2.549, "along c": 2.512}}, "ground_state": {"method": "r²SCAN", "program": "dft", "energy_above_hull_meV_per_atom": 17, "magnetic_order": "none"}, "notes_on_the_results": {"notes": ["No r is given. A vibration at Γ is imaginary, at 148i cm⁻¹, so in r²SCAN the crystal would distort, unless zero-point motion or heat holds it. The ions' response is given only at a minimum. That vibration's kinetic energy is 81% O and 18% Bi. Moving the atoms along the vibration at 148i cm⁻¹ would lower the space group to P2_1.", "The remaining notes are on the crystal's structure and ground state.", "The crystal lies 17 meV per atom above another structure of this formula, one built by analogy with a form of Sm₃NbO₇, in space group P-1.", "Without spin–orbit coupling, a wide gap in r²SCAN of an oxide of Bi is typically within about 10% of the measured edge of absorption."]}, "run_times": {"this_property": ["r²SCAN DFPT Raman tensors and χ⁽²⁾ with their ground state (22 atoms, 48 k-points, further k-points of its own for the field's response): 3.6 min on 16 vCPUs (AMD EPYC).", "r²SCAN DFPT Γ-point phonons, permittivity and Born charges with their ground state (22 atoms, 48 k-points, further k-points of its own for the field's response): 1.8 min on 16 vCPUs (AMD EPYC).", "Together these used 86 vCPU-minutes."]}}